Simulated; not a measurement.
{"formula": "CsRb2ZnCl5", "space_group": "I4/mcm", "property": "band gap", "method": {"name": "HSE06, without phonons or spin–orbit coupling, but for the values that name the coupling", "program": "dft"}, "notes": ["Coordinates of k are in the reciprocal axes of the conventional cell."], "structure": {"cell": {"a": 8.777, "c": 14.163}, "sites": [["Cs", "4a", 0, 0, 0.25], ["Rb", "8h", 0.1616, 0.6616, 0], ["Zn", "4b", 0, 0.5, 0.25], ["Cl", "4c", 0, 0, 0], ["Cl", "16l", 0.1432, 0.6432, 0.3483]], "relaxed_in": "r²SCAN+rVV10", "starting_structure": "a calculated one from the Alexandria database"}, "values": {"band_gap_eV": 5.74, "gap_type": "indirect, but nearly direct", "valence_top_at": "zone-boundary point k = (0, 0, 1)", "conduction_bottom_at": "Γ", "least_direct_gap_eV": 5.76, "least_direct_gap_at": "Γ", "band_gap_with_spin_orbit_eV": 5.74}, "ground_state": {"method": "r²SCAN+rVV10", "program": "dft", "energy_above_hull_meV_per_atom": 0, "band_gap_eV": 4.91, "magnetic_order": "none"}, "notes_on_the_results": {"notes": ["Spin–orbit coupling doesn't change the gap in r²SCAN on this structure, and so is taken not to change HSE06's."], "on_the_method": {"known_error": "In our tests on ten ionic halides to which it gave 4 to 6 eV, HSE06 was 1.1 to 2.6 eV narrower than the measured band gap."}}, "run_times": {"this_property": ["HSE06 single point with band energies (18 atoms, 16 k-points, bands at 2 k-points): 30 s on 16 vCPUs (Intel Xeon).", "r²SCAN single point, 2 runs (18 atoms): 5 s (16 k-points) and 7 s (75 k-points) on 4 vCPUs (AMD EPYC).", "r²SCAN single point with band energies (18 atoms, 16 k-points, bands at 37 k-points): 7 s on 16 vCPUs (Intel Xeon).", "r²SCAN single point with band energies (18 atoms, 16 k-points, bands at 13 k-points): 8 s on 4 vCPUs (AMD EPYC).", "r²SCAN+SOC single point with band energies (18 atoms, 16 k-points, with a search for the band edges over many further k-points): 34 s on 16 vCPUs (Intel Xeon).", "Together these used 20 vCPU-minutes.", "Of these, the runs added for a study of the band edges with spin–orbit coupling (methods run: r²SCAN, r²SCAN+SOC) used 12 vCPU-minutes.", "A calculation may also rest on runs that weren't added for it."]}}